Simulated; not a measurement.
{"formula": "Li3OsH7", "space_group": "Cm", "property": "relaxed structure and formation energy", "method": {"name": "r²SCAN", "program": "dft", "known_error": "On compounds other than oxides and halides in our tests, it missed measured formation enthalpies by 0.06 eV per atom and volumes by 1.6% on average. Its competing phases and elements may have used any of our builds. Put on one zero, their energies agreed within 0.13 meV per atom in nine of ten, but about one magnetic run in fifty ended in another state."}, "notes": ["A learned potential took the relaxation's first steps, and DFT finished it. No distortion of lower symmetry was looked for, except any that an order of spins or orbitals brings, so the crystal may be unstable against one.", "The values with spin–orbit coupling rest on a further run, with no atom moved. All the others leave it out.", "The hull is built from a list of measured and predicted phases of these elements, in the same method. Most of those were relaxed by a learned potential and then loosely by DFT, which in a few left the potential's cell as it was.", "In our tests the cohesive energies of 22 transition metals missed by 0.4 eV per atom on average, and a compound carries its elements' errors in proportion.", "The formation energy leaves out zero-point energy, which matters with so much hydrogen.", "A label such as Li1 counts that element's sites, in the structure's order.", "The formation energy is relative to bcc Li, hcp Os and H₂ molecules.", "The gap in r²SCAN is typically 20 to 30% too narrow, by our tests.", "With spin–orbit coupling a gap in r²SCAN is usually too narrow, so it needn't be nearer the real one than the gap without."], "values": {"formation_energy_eV_per_atom": -0.36, "energy_above_hull_meV_per_atom": 40, "cohesive_energy_eV_per_atom": 3.01, "band_gap_eV": 3.59, "gap_is_direct": true, "least_direct_gap_eV": 3.59, "density_g_per_cm3": 4.2, "volume_Å3_per_atom": 7.83, "magnetic_order": "none", "formation_energy_with_spin_orbit_eV_per_atom": -0.356, "band_gap_with_spin_orbit_eV": 3.43, "least_direct_gap_with_spin_orbit_eV": 3.43, "dimensions_of_bonding": 3, "is_polar": true, "nearest_neighbours_Å": {"Os–H": 1.65, "Li–H": 1.84}, "neighbours": {"Li1": "5 H at 1.84 to 1.98 Å", "Li2": "7 H at 1.94 to 2.18 Å", "Os": "7 H at 1.65 to 1.70 Å [OsH₇ pentagonal bipyramid]", "H1 and H3": "1 Os at 1.68 to 1.70 Å and 3 Li at 1.92 to 2.15 Å", "H2": "1 Os at 1.69 Å and 3 Li (1 at 1.84 and 2 at 2.10 Å)", "H4": "1 Os at 1.66 Å and 3 Li (1 at 1.98, 1 at 2.02 and 1 at 2.18 Å)", "H5": "1 Os at 1.65 Å and 2 Li at 1.96 and 2.08 Å"}, "shortest_distances_of_other_pairs_Å": {"Li–Os": 2.85, "Li–Li": 2.97}, "lowest_mixture_of_other_formulas": [{"formula": "Li4OsH6", "space_group": "R-3c", "share_of_atoms": 0.75, "formation_energy_eV_per_atom": -0.474, "structure_is_from": "the Materials Project"}, {"formula": "H2", "share_of_atoms": 0.227}, {"formula": "Os", "share_of_atoms": 0.023}], "energy_above_that_mixture_meV_per_atom": -4}, "structure": {"cell": {"a": 6.788, "b": 6.835, "c": 4.923, "beta": 131.02}, "sites": [["Li", "2a", 0, 0, 0], ["Li", "4b", -0.0035, 0.2794, 0.5349], ["Os", "2a", 0.5377, 0, 0.0823], ["H", "2a", 0.3581, 0, 0.2096], ["H", "2a", 0.6983, 0, 0.9285], ["H", "2a", 0.8355, 0, 0.4961], ["H", "4b", 0.108, 0.2669, 0.2089], ["H", "4b", 0.3162, 0.1377, 0.7325]], "relaxed_in": "r²SCAN", "before_relaxation": {"source": "a calculated one from the Alexandria database", "space_group": "Cm", "cell": {"a": 6.818, "b": 6.754, "c": 4.933, "beta": 131.73}, "sites": [["Li", "2a", 0, 0, 0], ["Li", "4b", 0.002, 0.2774, 0.5448], ["Os", "2a", 0.5414, 0, 0.0895], ["H", "2a", 0.359, 0, 0.2126], ["H", "2a", 0.703, 0, 0.9375], ["H", "2a", 0.8467, 0, 0.506], ["H", "4b", 0.1104, 0.263, 0.2204], ["H", "4b", 0.3181, 0.1395, 0.7313]]}}, "notes_on_the_results": {"notes": ["Through its 5 H, Li1 shares edges with 2 Li, and corners with 6 Li (Li–H–Li 93 to 103°) and 5 Os. Through its 7 H, Li2 shares edges with 4 Li and 3 Os, and corners with 4 Li and 1 Os. Through its 7 H, Os shares edges with 6 Li, and corners with 7 Li.", "The crystal lies 40 meV per atom above another structure of this formula, one built by analogy with a form of Na₃OsH₇, in space group P4_2/mnm. That structure has a formation energy of −0.400 eV per atom and 8.0 Å³ per atom, and is listed with 44 atoms in its primitive cell. On its own mesh of k-points, that structure's gap is 3.0 eV in r²SCAN.", "The relaxed crystal is itself among the listed phases, one from Alexandria.", "No moments survive from a start with parallel spins.", "The band gap is direct, at a point near k = (0.94, 0, −0.59). The valence bands are as high at the zone-boundary point k = (1, 0, −0.5), to within 0.01 eV. Here k is in the reciprocal axes of the conventional cell."]}, "run_times": {"relaxation_and_ground_state": ["The learned potential PET-MAD, first guess at the structure, which DFT may not use (11 atoms): 18 s on 4 vCPUs (AMD EPYC).", "r²SCAN single point, 3 runs (11 atoms): from 5 s (4×4×4 k-mesh) to 10 s (5×5×5 k-mesh, spin-polarised) on 4 vCPUs, summing to 23 s.", "r²SCAN relaxation (11 atoms, 5×5×5 k-mesh, 6 steps): 13 s on 4 vCPUs (AMD EPYC).", "r²SCAN single point with band energies (11 atoms, 5×5×5 k-mesh, bands at 186 k-points): 3 s on one H100 GPU.", "r²SCAN single point with band energies, 2 runs (11 atoms, 5×5×5 k-mesh): 4 s (bands at 18 k-points) and 8 s (bands at 15 k-points) on 4 vCPUs (Intel Xeon).", "r²SCAN+SOC single point with band energies (11 atoms, 4×4×4 k-mesh, bands at 13 k-points): 8 s on 4 vCPUs (Intel Xeon Platinum 8488C).", "r²SCAN+SOC single point with band energies (11 atoms, 4×4×4 k-mesh, with a search for the band edges over many further k-points): 3 s on one H100 GPU.", "Together these used 4.9 vCPU-minutes and 6 s of an H100."]}}